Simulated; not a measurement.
{"formula": "MoOCl3", "space_group": "P2_1/c", "property": "Bader charges", "method": {"name": "r²SCAN+U+rVV10 (U = 2.7 eV on Mo), with Bader's analysis of the density", "program": "our DFT code", "known_error": "In our tests on over 100 crystals, our DFT code's and VASP's mean charges of an element differed by 0.01 e in the median, and by about 0.3 e at most, in perchlorates, where our DFT code's match a calculation with all the electrons."}, "notes": ["Sites are numbered by element in the order of the structure's list, and are given only where an element's atoms differ by 0.05 e or more.", "A Bader charge is not an oxidation state: in a salt it's usually smaller, and in an alloy it also counts how the atoms share the space.", "Our own script averages the atoms' charges, and gives any maximum of the density on a bond between two like atoms of a non-metal or metalloid to those atoms.", "The remaining notes are on the crystal's structure and ground state.", "A real form can lie above another if it is made at high pressure or temperature. DFT can also misrank two forms, as r²SCAN puts rutile above anatase, and hcp Co above bcc.", "r²SCAN+U+rVV10 can choose the wrong magnetic order, or give one to a crystal that really has none.", "A U can give moments to a compound with one d electron that really has none, as it does the metal SrVO₃, and VO₂, whose ions really pair."], "caution": "The crystal's structure or ground state is in some doubt; see the notes after the results.", "values": {"mean_charges_e": {"Mo": 2.24, "O": -0.68, "Cl": -0.52}, "charges_of_unlike_sites_e": {"Cl1": -0.54, "Cl2": -0.54, "Cl3": -0.48}, "mean_basin_volumes_Å3": {"Mo": 11.7, "O": 17.9, "Cl": 28.2}}, "structure": {"cell": {"a": 5.664, "b": 13.389, "c": 6.04, "beta": 92.32}, "sites": [["Mo", "4e", 0.0132, 0.1585, 0.3077], ["O", "4e", 0.1795, 0.5767, 0.1056], ["Cl", "4e", 0.1917, 0.6908, 0.5557], ["Cl", "4e", 0.2739, 0.1829, 0.6162], ["Cl", "4e", 0.289, 0.0622, 0.1413]], "relaxed_in": "r²SCAN+U+rVV10 (U = 2.7 eV on Mo)", "starting_structure": "a measured one from the Crystallography Open Database"}, "ground_state": {"method": "r²SCAN+U+rVV10", "program": "our DFT code", "energy_above_hull_meV_per_atom": 27, "magnetic_order": "antiferromagnetic", "kind_of_order_is_decided_in_this_method": false}, "notes_on_the_results": {"notes": ["The remaining notes are on the crystal's structure and ground state.", "The crystal lies 27 meV per atom above another structure of this formula, one from our own calculations in space group P-42_1m.", "The magnetic order is undecided, since the lowest states are too close to rank with confidence.", "The gap depends on the order: in r²SCAN+U+rVV10 and on the same k-points, another state, with a net moment of 1.0 μB per formula unit, has a gap that is 0.06 eV narrower.", "The gap in r²SCAN+U+rVV10 may be too narrow, but a U on Mo or W can also open a gap in a crystal that is really a metal."]}, "run_times": {"this_property": ["Our DFT code, r²SCAN+U+rVV10 single point with Bader charges (20 atoms, 80 k-points, spin-polarised): 78 s on 16 vCPUs (AMD EPYC)."]}}